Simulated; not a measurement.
{"material": "amorphous Hf₀.₉Si₀.₁O₂ on monolayer MoSe₂", "family": "amorphous insulators on monolayer channels", "design": {"channel": "MoSe2", "host": "Hf", "guest": "Si", "share": 0.1, "nitrogen": 0}, "what": "one cell of amorphous Hf₀.₉Si₀.₁O₂", "formula": "Hf30O66Si3", "method": "Quenched from the melt with the learned potential PET-MAD, which also gave the vibrations, and relaxed with its cell in r²SCAN (our DFT code). The gap with vibrations is from one snapshot, so its difference from the gap at rest is noisy. A gap is at Γ. It passes over one filled level for every 20 anions, and up to as many empty ones that are spread over fewer than ten atoms. The optical permittivity is from r²SCAN in VASP.", "check_against_measurements": {"summary": "This method failed its check, against 20 barriers for holes by photoemission on MoS₂ and WS₂ of one or more layers. A change of insulator was 1.31 eV off (root mean square), where 0.5 was allowed and predicting no change gives 1.28. The values were 1.0 eV off, and the worst, one each of TiO₂ and ZnO, 2.5 eV. Three changes of channel on silica were 0.95 eV off, against 0.57. Six conduction edges by internal photoemission were from 0.4 eV too low to 1.4 eV too high. These figures are from before hydrogen was tethered to the anions in the melt. The channel's gap, which the barrier for electrons subtracts, is unchecked, as are the density, the permittivity and the bonds.", "properties": {}}, "caveats": ["By our own rule, a cell is partly crystallised if its cations' strongest Bragg peak is over half a perfect crystal's. Glassy ones have 0.15 to 0.4 of it, and some lie between.", "The hybrid's gaps of these glasses can miss those of real films by about 2 eV either way. Silica's is 9.9 eV against a measured 8.9 (Afanas'ev and Stesmans, 2000)."], "quench_ps": 13.8, "partly_crystallised": false, "density_g_cm3": 7.802, "optical_permittivity_zz": 3.633, "gap_ev": {"r2scan": 4.929, "hse06": 6.031, "dielectric_dependent_pbe0": 7.033, "dielectric_dependent_pbe0_with_vibrations": 6.776}, "cations": {"Hf": {"anions_around": 6.133, "median_bond_angstrom": 2.09}, "Si": {"anions_around": 4.0, "median_bond_angstrom": 1.627}}, "largest_force_left_ev_angstrom": 0.046, "structure_from_learned_potential": {"lattice_angstrom": [[11.139, 0.0, 0.0], [0.0, 11.139, 0.0], [0.0, 0.0, 11.139]], "sites_fractional": [["O", 0.7815, 0.9527, 0.2506], ["Hf", 0.1952, 0.0774, 0.8879], ["Hf", 0.1586, 0.1368, 0.182], ["O", 0.4902, 0.6724, 0.3545], ["O", 0.1086, 0.3414, 0.4555], ["O", 0.7911, 0.2147, 0.7337], ["O", 0.8877, 0.4226, 0.3193], ["Hf", 0.3431, 0.1294, 0.4494], ["O", 0.5313, 0.3684, 0.6115], ["O", 0.463, 0.5208, 0.7484], ["Hf", 0.246, 0.4615, 0.4701], ["O", 0.8224, 0.3045, 0.1238], ["O", 0.6123, 0.6058, 0.1348], ["O", 0.2887, 0.7729, 0.2733], ["O", 0.2266, 0.3487, 0.7547], ["Hf", 0.1975, 0.9485, 0.6335], ["O", 0.4874, 0.7752, 0.5707], ["O", 0.8257, 0.8796, 0.8046], ["Hf", 0.9676, 0.2665, 0.3728], ["O", 0.7845, 0.3739, 0.5807], ["O", 0.2659, 0.5724, 0.8699], ["Hf", 0.1362, 0.2474, 0.622], ["O", 0.6263, 0.1244, 0.2458], ["O", 0.8791, 0.9835, 0.4536], ["Hf", 0.9552, 0.4274, 0.1217], ["O", 0.1126, 0.1044, 0.7304], ["O", 0.177, 0.0955, 0.5174], ["O", 0.0628, 0.6591, 0.7847], ["Hf", 0.4073, 0.3297, 0.7624], ["O", 0.779, 0.2207, 0.3896], ["Hf", 0.3444, 0.7478, 0.4496], ["Si", 0.5126, 0.5155, 0.6098], ["O", 0.3356, 0.1857, 0.8545], ["O", 0.188, 0.6301, 0.4202], ["O", 0.559, 0.9216, 0.7662], ["O", 0.9249, 0.5938, 0.5231], ["O", 0.238, 0.7726, 0.6017], ["Hf", 0.6757, 0.8346, 0.8797], ["O", 0.9437, 0.7754, 0.2019], ["O", 0.5093, 0.1663, 0.0192], ["O", 0.6351, 0.5742, 0.556], ["Hf", 0.8527, 0.9221, 0.6357], ["Hf", 0.1153, 0.4848, 0.8052], ["O", 0.3482, 0.9416, 0.4783], ["O", 0.5292, 0.352, 0.1564], ["Hf", 0.631, 0.9767, 0.1349], ["Hf", 0.6903, 0.2948, 0.2384], ["O", 0.3293, 0.9982, 0.9895], ["Hf", 0.1896, 0.739, 0.8933], ["Si", 0.4481, 0.2919, 0.0487], ["O", 0.0067, 0.1126, 0.2874], ["Hf", 0.7757, 0.6883, 0.162], ["O", 0.5948, 0.9129, 0.4182], ["O", 0.3194, 0.4482, 0.3013], ["Hf", 0.7909, 0.5094, 0.4504], ["O", 0.6366, 0.4369, 0.341], ["O", 0.0893, 0.5435, 0.2066], ["O", 0.1808, 0.9024, 0.8209], ["O", 0.9935, 0.3585, 0.728], ["O", 0.3637, 0.0121, 0.6981], ["Hf", 0.4483, 0.5943, 0.9283], ["Hf", 0.5017, 0.5277, 0.2429], ["O", 0.5971, 0.6755, 0.8816], ["Hf", 0.647, 0.2234, 0.6212], ["O", 0.7009, 0.0432, 0.5933], ["Hf", 0.6322, 0.7415, 0.4597], ["O", 0.4566, 0.387, 0.9318], ["Hf", 0.2292, 0.4415, 0.1409], ["Hf", 0.1139, 0.7145, 0.2504], ["O", 0.7512, 0.6608, 0.3449], ["Hf", 0.3173, 0.8632, 0.1149], ["Hf", 0.0702, 0.6871, 0.5705], ["Hf", 0.5103, 0.9542, 0.5952], ["O", 0.5222, 0.1314, 0.5017], ["O", 0.0866, 0.4375, 0.9902], ["O", 0.0558, 0.8093, 0.4007], ["O", 0.375, 0.5433, 0.0978], ["Hf", 0.9648, 0.9311, 0.301], ["O", 0.7543, 0.7947, 0.5788], ["O", 0.148, 0.952, 0.1966], ["Hf", 0.4726, 0.0566, 0.8722], ["O", 0.1513, 0.5233, 0.6199], ["O", 0.3072, 0.1453, 0.2842], ["O", 0.0874, 0.3115, 0.2123], ["O", 0.3964, 0.5496, 0.5276], ["Hf", 0.7158, 0.0455, 0.398], ["O", 0.0973, 0.1348, 0.0152], ["O", 0.1606, 0.7511, 0.0667], ["O", 0.4826, 0.8976, 0.1692], ["O", 0.3113, 0.288, 0.5521], ["O", 0.5381, 0.1913, 0.7572], ["O", 0.368, 0.7591, 0.963], ["O", 0.8616, 0.5661, 0.0754], ["Si", 0.8828, 0.2958, 0.6592], ["O", 0.6241, 0.994, 0.959], ["O", 0.9564, 0.216, 0.558], ["O", 0.7201, 0.8235, 0.061], ["O", 0.3054, 0.2855, 0.0877], ["O", 0.0249, 0.866, 0.6271]]}, "structure_after_r2scan": {"lattice_angstrom": [[10.863, -0.255, 0.115], [-0.255, 11.593, -0.028], [0.115, -0.028, 10.983]], "sites_fractional": [["O", 0.7992, 0.9693, 0.2417], ["Hf", 0.1867, 0.0675, 0.8918], ["Hf", 0.163, 0.1508, 0.1842], ["O", 0.4789, 0.6675, 0.3571], ["O", 0.1249, 0.3326, 0.4656], ["O", 0.7827, 0.2289, 0.7322], ["O", 0.8903, 0.417, 0.321], ["Hf", 0.3475, 0.1207, 0.4526], ["O", 0.5516, 0.3639, 0.6091], ["O", 0.4771, 0.5094, 0.7521], ["Hf", 0.2389, 0.4757, 0.4703], ["O", 0.8079, 0.3082, 0.1239], ["O", 0.603, 0.6028, 0.123], ["O", 0.2818, 0.7713, 0.2609], ["O", 0.2331, 0.3596, 0.7485], ["Hf", 0.1903, 0.9447, 0.6331], ["O", 0.4789, 0.7779, 0.5657], ["O", 0.8258, 0.8956, 0.8121], ["Hf", 0.9703, 0.2698, 0.3809], ["O", 0.8133, 0.3858, 0.5738], ["O", 0.2718, 0.5806, 0.8643], ["Hf", 0.1445, 0.2339, 0.6309], ["O", 0.6296, 0.1197, 0.2441], ["O", 0.8865, 0.9795, 0.4547], ["Hf", 0.9459, 0.4289, 0.1259], ["O", 0.1034, 0.0926, 0.7341], ["O", 0.1738, 0.0852, 0.5185], ["O", 0.0612, 0.6541, 0.7876], ["Hf", 0.411, 0.3193, 0.7558], ["O", 0.7688, 0.2218, 0.4051], ["Hf", 0.3366, 0.764, 0.4381], ["Si", 0.523, 0.5019, 0.6118], ["O", 0.3245, 0.1806, 0.8458], ["O", 0.1877, 0.6339, 0.422], ["O", 0.5543, 0.9248, 0.7681], ["O", 0.9247, 0.6131, 0.5], ["O", 0.2352, 0.7768, 0.5998], ["Hf", 0.669, 0.8438, 0.881], ["O", 0.9379, 0.7784, 0.2087], ["O", 0.5058, 0.1774, 0.0093], ["O", 0.641, 0.5748, 0.5556], ["Hf", 0.8496, 0.9237, 0.6365], ["Hf", 0.1208, 0.4854, 0.8053], ["O", 0.3511, 0.9406, 0.4662], ["O", 0.523, 0.351, 0.1598], ["Hf", 0.6383, 0.9741, 0.1381], ["Hf", 0.6775, 0.2898, 0.2439], ["O", 0.3299, 0.998, 0.9822], ["Hf", 0.1927, 0.7397, 0.8927], ["Si", 0.4441, 0.2944, 0.046], ["O", 0.012, 0.1212, 0.3], ["Hf", 0.7699, 0.6875, 0.1553], ["O", 0.6093, 0.9038, 0.4129], ["O", 0.3152, 0.4515, 0.3007], ["Hf", 0.7912, 0.5108, 0.4445], ["O", 0.6342, 0.4368, 0.3408], ["O", 0.0871, 0.5411, 0.2096], ["O", 0.1759, 0.8968, 0.822], ["O", 0.0017, 0.3519, 0.7392], ["O", 0.363, 0.008, 0.6888], ["Hf", 0.453, 0.5925, 0.929], ["Hf", 0.497, 0.5247, 0.2468], ["O", 0.5989, 0.6845, 0.8742], ["Hf", 0.6531, 0.2198, 0.6059], ["O", 0.7055, 0.0405, 0.5951], ["Hf", 0.6297, 0.7373, 0.4621], ["O", 0.4522, 0.3857, 0.9308], ["Hf", 0.2231, 0.4394, 0.1387], ["Hf", 0.1032, 0.7091, 0.249], ["O", 0.7408, 0.6573, 0.3366], ["Hf", 0.3149, 0.8704, 0.1119], ["Hf", 0.067, 0.6867, 0.5845], ["Hf", 0.5146, 0.9502, 0.5928], ["O", 0.5335, 0.1179, 0.4911], ["O", 0.0854, 0.4385, 0.9923], ["O", 0.0743, 0.821, 0.3945], ["O", 0.3722, 0.54, 0.0966], ["Hf", 0.9813, 0.9364, 0.299], ["O", 0.7412, 0.7979, 0.5915], ["O", 0.1552, 0.9692, 0.1946], ["Hf", 0.4742, 0.0631, 0.8689], ["O", 0.1389, 0.5277, 0.6201], ["O", 0.3119, 0.1601, 0.2904], ["O", 0.0821, 0.3151, 0.2149], ["O", 0.402, 0.5167, 0.5321], ["Hf", 0.7247, 0.0436, 0.3955], ["O", 0.0927, 0.1328, 0.0198], ["O", 0.1473, 0.7574, 0.0647], ["O", 0.4776, 0.907, 0.1777], ["O", 0.3291, 0.2536, 0.5772], ["O", 0.5366, 0.1851, 0.744], ["O", 0.3702, 0.7595, 0.9686], ["O", 0.8612, 0.5653, 0.0815], ["Si", 0.8892, 0.3014, 0.6616], ["O", 0.6207, 0.999, 0.9643], ["O", 0.9586, 0.2136, 0.5651], ["O", 0.713, 0.8239, 0.0642], ["O", 0.2971, 0.2852, 0.0894], ["O", 0.017, 0.8559, 0.6311]]}, "run_times": ["r²SCAN and HSE06 on the channel in our DFT code, 2 runs (3 to 12 atoms): 10 to 58 s each on 16 vCPUs (AMD EPYC).", "melt, quench and vibrations of the glass with PET-MAD, 6 runs (99 atoms): 1,576 to 2,757 s each on 4 vCPUs (AMD EPYC).", "r²SCAN relaxation of the glass in our DFT code, 6 runs (99 atoms): 158 to 299 s each on 16 vCPUs (AMD EPYC, Intel Xeon).", "levels of the glass in our DFT code, once with HSE06 and twice with dielectric-dependent PBE0, 6 runs (99 atoms): 419 to 753 s each on 16 vCPUs (AMD EPYC, Intel Xeon).", "melt and quench of the film with PET-MAD, 16 runs (132 atoms): 830 to 1,833 s each on 4 vCPUs (AMD EPYC, Intel Xeon).", "relaxation of the sheet on the film with PET-MAD and D3, 16 runs (168 atoms): 547 to 897 s each on 4 vCPUs (AMD EPYC).", "r²SCAN+rVV10 relaxation of the stack in our DFT code, 16 runs (168 atoms): 97 to 411 s each on 16 vCPUs (AMD EPYC, Intel Xeon)."]}